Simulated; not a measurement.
{"formula": "La2Ni2Pt5In", "space_group": "P4/mbm", "property": "orbital make-up of the electronic states", "method": {"name": "r²SCAN, with Löwdin's projections of the states", "program": "our DFT code", "known_error": "In our tests on 61 crystals, our DFT code and VASP agreed within 0.05 eV on a centre and 1 point on a share nine times in ten, but another choice of orbitals often changes a share by 10 to 60% of itself, and typically moves a centre by 0.1 eV, or by 0.3 for an early metal's d and 0.7 for a metal's p."}, "notes": ["Our DFT code projects the states on free atoms' orbitals, made orthogonal by Löwdin's method, and our own script averages over energy, so counts and shares are approximate.", "A shell's centre is the mean energy of the middle 80% of its filled states, over all its element's atoms, and its marks are the means around their 10% and 90% points. Its count includes its share of the bonds, so a formally empty shell has one too.", "Energies are from the Fermi level, and states are counted down to −12 eV, or −17 for La 5d, In 5s and In 5p. A shell may have gaps between its marks, so its centre is a mean and needn't be a level. Weight in a distant band can pull a mark far out, and the centre too.", "Densities of states are of both spins, and are converged to about 5%, except beside narrow peaks and in dips. Those at the Fermi level are averaged over about 0.1 eV, so beside a steep edge they take in its tail.", "The rest of the states lies in shells that aren't named, such as most elements' outer s, or in no orbital, as between the atoms. Most metals' empty p shells aren't projected on, so their neighbours' counts and shares take in part of that weight.", "The d shell of La is wide enough to take in part of the neighbours' states, so its weight in the filled states and at the Fermi level can be too high.", "The f shell of La is empty in the free atom, so its count is mixed in from other states, and its weight in the filled states and at the Fermi level depends much on the projection.", "These states are calculated without spin–orbit coupling, which would split In 5p and Pt 5d."], "structure": {"cell": {"a": 9.419, "c": 4.024}, "sites": [["La", "4g", 0.1758, 0.6758, 0], ["Ni", "4g", 0.3776, 0.8776, 0], ["Pt", "2c", 0, 0.5, 0.5], ["Pt", "8j", 0.0681, 0.2123, 0.5], ["In", "2a", 0, 0, 0]], "relaxed_in": "r²SCAN", "starting_structure": "a calculated one from the Alexandria database"}, "values": {"filled_shells": {"La 5d": {"electrons_per_atom": 2.2, "centre_eV": -3.35, "lower_mark_eV": -5.8, "upper_mark_eV": -0.8}, "La 4f": {"electrons_per_atom": 0.3, "centre_eV": -2.17, "lower_mark_eV": -4.4, "upper_mark_eV": -0.5}, "Ni 3d": {"electrons_per_atom": 8.9, "centre_eV": -1.43, "lower_mark_eV": -3.6, "upper_mark_eV": -0.5}, "Pt 5d": {"electrons_per_atom": 9.0, "centre_eV": -3.21, "lower_mark_eV": -5.0, "upper_mark_eV": -1.2}, "In 5s": {"electrons_per_atom": 1.2, "centre_eV": -5.91, "lower_mark_eV": -8.0, "upper_mark_eV": -1.6}, "In 5p": {"electrons_per_atom": 2.2, "centre_eV": -3.22, "lower_mark_eV": -7.1, "upper_mark_eV": -0.5}}, "states_at_the_fermi_level_per_eV_per_atom": 0.7, "mean_states_per_eV_per_atom_in_ranges_from_the_fermi_level": {"−1.5 to 0 eV": 1.31, "−0.3 to 0 eV": 0.84, "0 to 0.3 eV": 0.37, "0 to 1.5 eV": 0.35}, "shares_at_the_fermi_level_percent": {"Pt 5d": 33, "Ni 3d": 31, "La 5d": 10, "In 5p": 8, "La 4f": 2, "In 5s": 1, "the rest": 15}, "states_at_the_fermi_level_per_eV_per_atom_of_its_element": {"La 5d": 0.34, "La 4f": 0.062, "Ni 3d": 1.09, "Pt 5d": 0.46, "In 5s": 0.05, "In 5p": 0.56}}, "ground_state": {"method": "r²SCAN", "program": "our DFT code", "energy_above_hull_meV_per_atom": 10, "magnetic_order": "none"}, "notes_on_the_results": {"notes": ["Within 1.5 eV of the Fermi level the density of states, per eV and atom and averaged over about 0.1 eV, is highest (2.03) at −1.10 eV. It stays above half of that from −1.83 to −0.63 eV, which reaches beyond those 1.5 eV. Within 1.5 eV of the Fermi level it is lowest (0.19) at +0.40 eV."]}, "run_times": {"this_property": ["Our DFT code, r²SCAN single point with density of states (20 atoms, 144 k-points, 784-point k-mesh for the density of states): 35 s on 16 vCPUs (AMD EPYC)."]}}